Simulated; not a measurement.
{"formula": "CsLi2(OH)3", "space_group": "P2_1/m", "property": "spin–orbit splittings at the band edges", "method": {"name": "r²SCAN with spin–orbit coupling", "program": "dft", "known_error": "In our tests on 11 semiconductors with no atom heavier than tellurium, r²SCAN's split-off energies were typically 5% under the measured ones (in Carrier and Wei, arXiv:cond-mat/0403409), while its gaps are usually too narrow, and its spin splittings have had only one test against measurement (Sakano et al., arXiv:1205.3005)."}, "notes": ["The bands, and so the gap, were made self-consistent with spin–orbit coupling, with no atom moved.", "The crystal has an inversion, which with time reversal keeps every level twofold, so no band's spins are split.", "The remaining notes are on the crystal's structure and ground state.", "The gap in r²SCAN is typically 20 to 30% too narrow, by our tests."], "caution": "The crystal's structure or ground state is in some doubt; see the notes after the results.", "structure": {"cell": {"a": 6.353, "b": 5.291, "c": 6.32, "beta": 106.17}, "sites": [["Cs", "2e", 0.2253, 0.25, 0.3436], ["Li", "4f", 0.3155, 0.5036, 0.8497], ["O", "2e", 0.0906, 0.25, 0.8163], ["O", "2e", 0.5705, 0.25, 0.9022], ["O", "2e", 0.712, 0.25, 0.3818], ["H", "2e", -0.0314, 0.25, 0.878], ["H", "2e", 0.6157, 0.25, 0.7692], ["H", "2e", 0.8409, 0.25, 0.5067]], "relaxed_in": "r²SCAN", "starting_structure": "a measured one from the Crystallography Open Database"}, "values": {"r²SCAN_gap_without_the_coupling_eV": 5.12, "r²SCAN_gap_with_the_coupling_eV": 5.11, "valence_top_at": "Γ", "conduction_bottom_at": "Γ", "valence_spin_splitting_meV": 0, "valence_spin_splitting_coefficient_α_eV_Å": 0, "conduction_spin_splitting_meV": 0, "conduction_spin_splitting_coefficient_α_eV_Å": 0}, "ground_state": {"method": "r²SCAN", "program": "dft", "energy_above_hull_meV_per_atom": 0, "magnetic_order": "none"}, "notes_on_the_results": {"notes": ["Without the coupling, neither edge is a threefold level that lies clear of the other bands, so no split-off energy is given.", "The remaining notes are on the crystal's structure and ground state.", "Learned potentials relaxed some other structures of this formula and put them higher, and DFT didn't calculate them, so one may still be lower."]}, "run_times": {"this_property": ["r²SCAN+SOC single point with band energies (18 atoms, 54 k-points, with a search for the band edges over many further k-points): 10 s on 16 vCPUs (AMD EPYC)."]}}